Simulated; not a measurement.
{"material": "amorphous Al₀.₅Si₀.₅O₀.₃₉N₀.₉₁ on Si", "family": "amorphous insulators on silicon, germanium and other cubic channels", "design": {"channel": "Si", "host": "Si", "guest": "Al", "share": 0.5, "nitrogen": 0.7}, "what": "band alignment of amorphous Al₀.₅Si₀.₅O₀.₃₉N₀.₉₁ and Si(001), as the mean of 10 stacks", "method": "A stack is periodic, with two abrupt interfaces on Si(001), and has no native oxide, interlayer, hydrogen or fixed charge. The insulator has just enough extra anions to take the electrons of the faces' cut bonds. The insulator was melted and quenched between the faces by the learned potential PET-MAD, with every mass set to 25 u, under restraints that keep the channel whole, its back bonds free of anions, the anions apart and the film unpolarised. Then r²SCAN relaxed it for up to about eight steps at one k-point, with the channel's inner planes held, and lined up the two sides by the potentials at their atoms. The insulator's edges are medians over 6 cells of the glass alone, which PET-MAD quenched and r²SCAN relaxed. They are from PBE0 with 1/ε∞ of exact exchange, in one snapshot of PET-MAD's zero-point and 300 K vibrations. The channel's edges are HSE06's at r²SCAN's lattice, with the valence edge raised as spin–orbit coupling raises r²SCAN's. The code is our DFT code, but for the channel's lattice and spin–orbit shift and the glass's ε∞, which are VASP's. The optical permittivity is from r²SCAN in VASP.", "check_against_measurements": {"summary": "This method failed its check, against internal photoemission from one group on 12 channels and photoemission from seven groups on silicon. Between channels, a change in the insulator's conduction edge over the channel's valence edge was 0.68 eV off (root mean square), where 0.5 was allowed and predicting no change gives 0.70. A change of insulator was 0.69 eV off for electrons, against 0.64, and 0.87 for holes, against 0.92. Without silica, both were about twice as far off as predicting no change. Against internal photoemission, the conduction edges of insulators other than silica lay 0.5 eV too low on silicon, on average, and 0.5 eV too high on germanium. Barriers for holes were 0.7 eV too high on average, and Al₂O₃'s and HfO₂'s on silicon 0.9 to 2.3 eV too high. Nine of the alloy channels weren't compared, SiGe among them. The channel's gap, which the barrier for electrons subtracts, is unchecked, as are the density, the permittivity and the bonds.", "properties": {}}, "caveats": ["The potential feels no long-range field, and it sets where the ions near the interface end up, and so the interface's dipole. Melting eight pairs again in r²SCAN moved their mean barriers by up to 0.7 eV, and the standard errors leave that out.", "A stack has a gap if r²SCAN gives it over 0.3 eV at its one k-point. The others are averaged in, and the mean is unsound if they are the majority.", "By our own rule, a cell is partly crystallised if its cations' strongest Bragg peak is over half a perfect crystal's. Glassy ones have 0.15 to 0.4 of it, and some lie between.", "The hybrid's gaps of these glasses can miss those of real films by about 2 eV either way. Silica's is 9.9 eV against a measured 8.9 (Afanas'ev and Stesmans, 2000)."], "against_photoemission": "This very pair wasn't compared. In the check's AlN on Si, the insulator's conduction edge over the channel's valence edge is 1.70 eV below one group's measured value, and the barrier for holes is 0.53 eV below what follows from that group's gap of the insulator. Nitrogen moves the valence edge, and this design may miss by another amount.", "percent_of_stacks_with_a_gap": 50.0, "channel_gap_ev": 1.117, "values": {"electron_barrier_ev": 1.437, "hole_barrier_ev": 2.355, "insulator_gap_ev": 4.909, "density_g_cm3": 2.695, "optical_permittivity": 3.423}, "standard_errors_of_sampling": {"electron_barrier_ev": 0.274, "hole_barrier_ev": 0.261, "insulator_gap_ev": 0.112, "density_g_cm3": 0.032, "optical_permittivity": 0.028}, "standard_deviation_between_stacks_ev": 0.804, "with_the_glass_edges_from": {"r2scan": {"electron_barrier_ev": 0.906, "hole_barrier_ev": 1.275}, "hse06": {"electron_barrier_ev": 1.109, "hole_barrier_ev": 1.941}, "dielectric_dependent_pbe0_at_rest": {"electron_barrier_ev": 1.583, "hole_barrier_ev": 2.547}}, "partly_crystallised_but_counted_with_the_rest": {"stacks": "0 of 10", "cells_of_the_glass": "0 of 6"}, "definitions": "The barrier for holes is the channel's valence edge less the insulator's, and that for electrons is the insulator's conduction edge less the channel's. By our own rule, the glass's valence edge passes over one filled level for every 20 anions, which in oxides usually puts it 0.2 to 0.7 eV under the highest, and with nitrogen can put it further. Its conduction edge passes over up to as many empty levels that are spread over fewer than ten atoms.", "run_times": ["r²SCAN and HSE06 on the channel's crystal in our DFT code (8 atoms): 26 s on 16 vCPUs (Intel Xeon).", "melt, quench and vibrations of the glass with PET-MAD, 6 runs (133 atoms): 2,702 to 4,675 s each on 4 vCPUs (AMD EPYC).", "r²SCAN relaxation of the glass in our DFT code, 6 runs (133 atoms): 99 to 335 s each on 16 vCPUs (AMD EPYC, Intel Xeon).", "levels of the glass in our DFT code, once with HSE06 and twice with dielectric-dependent PBE0, 6 runs (133 atoms): 157 to 650 s each on 16 vCPUs (AMD EPYC, Intel Xeon).", "melt and quench of the insulator on the channel with PET-MAD, 10 runs (256 atoms): 1,063 to 1,541 s each on 16 vCPUs (AMD EPYC, Intel Xeon).", "r²SCAN relaxation of the stack in our DFT code, 10 runs (256 atoms): 133 to 268 s each on 16 vCPUs (Intel Xeon)."]}